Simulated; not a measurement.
{"formula": "NiPt3", "space_group": "Pmmm", "property": "orbital make-up of the electronic states", "method": {"name": "r²SCAN, with Löwdin's projections of the states", "program": "our DFT code", "known_error": "In our tests on 61 crystals, our DFT code and VASP agreed within 0.05 eV on a centre and 1 point on a share nine times in ten, but another choice of orbitals often changes a share by 10 to 60% of itself, and typically moves a centre by 0.1 eV, or by 0.3 for an early metal's d and 0.7 for a metal's p."}, "notes": ["Our DFT code projects the states on free atoms' orbitals, made orthogonal by Löwdin's method, and our own script averages over energy, so counts and shares are approximate.", "A shell's centre is the mean energy of the middle 80% of its filled states, over all its element's atoms, and its marks are the means around their 10% and 90% points. Its count includes its share of the bonds, so a formally empty shell has one too.", "Energies are from the Fermi level, and states are counted down to −12 eV. A shell may have gaps between its marks, so its centre is a mean and needn't be a level. Weight in a distant band can pull a mark far out, and the centre too.", "Densities of states are of both spins, and are converged to about 5%, except beside narrow peaks and in dips. Those at the Fermi level are averaged over about 0.1 eV, so beside a steep edge they take in its tail.", "The rest of the states lies in shells that aren't named, such as most elements' outer s, or in no orbital, as between the atoms. Most metals' empty p shells aren't projected on, so their neighbours' counts and shares take in part of that weight.", "These states are calculated without spin–orbit coupling, which would split Pt 5d.", "The remaining notes are on the crystal's structure and ground state.", "r²SCAN can give a metal moments that are too large, or that the real one lacks, and can choose the wrong order."], "structure": {"cell": {"a": 2.739, "b": 3.799, "c": 5.514}, "sites": [["Ni", "1a", 0, 0, 0], ["Pt", "1c", 0, 0, 0.5], ["Pt", "2t", 0.5, 0.5, 0.239]], "relaxed_in": "r²SCAN", "starting_structure": "a calculated one from the Alexandria database"}, "values": {"filled_shells": {"Ni 3d": {"electrons_per_atom": 8.7, "centre_eV": -2.09, "lower_mark_eV": -4.2, "upper_mark_eV": -0.6}, "Pt 5d": {"electrons_per_atom": 9.0, "centre_eV": -3.54, "lower_mark_eV": -6.2, "upper_mark_eV": -0.8}}, "states_at_the_fermi_level_per_eV_per_atom": 1.04, "mean_states_per_eV_per_atom_in_ranges_from_the_fermi_level": {"−1.5 to 0 eV": 1.41, "−0.3 to 0 eV": 1.32, "0 to 0.3 eV": 1.06, "0 to 1.5 eV": 0.61}, "shares_at_the_fermi_level_percent": {"Pt 5d": 61, "Ni 3d": 32, "the rest": 7}, "states_at_the_fermi_level_per_eV_per_atom_of_its_element": {"Ni 3d": 1.35, "Pt 5d": 0.84}}, "ground_state": {"method": "r²SCAN", "program": "our DFT code", "energy_above_hull_meV_per_atom": 47, "magnetic_order": "ferromagnetic"}, "notes_on_the_results": {"notes": ["Within 1.5 eV of the Fermi level the density of states, per eV and atom and averaged over about 0.1 eV, is highest (1.64) at the lower end of that range. Within 1.5 eV of the Fermi level it is lowest (0.25) at the upper end of that range.", "The remaining notes are on the crystal's structure and ground state.", "Another structure of this formula, one built by analogy with a form of CoPt₃, in space group R-3m, lies 43 meV per atom below the crystal."]}, "run_times": {"this_property": ["Our DFT code, r²SCAN single point with density of states (4 atoms, 819 k-points, 4,896-point k-mesh for the density of states, spin-polarised): 29 s on 16 vCPUs (AMD EPYC)."]}}